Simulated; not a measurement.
{"formula": "CuAuAl2Te4", "space_group": "I-4", "property": "Seebeck coefficient against doping and temperature", "of": {"carriers": "holes"}, "method": {"name": "Boltzmann equation at a constant relaxation time, on HSE06's bands with spin–orbit coupling, as our own script fitted them to its levels and r²SCAN's", "program": "The DFT code and BoltzTraP2 26.3.1", "known_error": "In our only tests with gaps over 1 eV in r²SCAN, on three oxides and TiCoSb, whose gaps reach 2.2 eV, it fell short of all 14 measured coefficients, typically by a third."}, "notes": ["BoltzTraP2 interpolated the bands from 184 k-points that symmetry leaves distinct, and misses further points near the edges by about 2 meV.", "Each mass is that of one parabolic band with as many holes and the same conductivity or Seebeck coefficient.", "The values without an axis are for grains of all orientations side by side.", "While one sign of carrier conducts, the coefficient depends on how the relaxation time changes with energy, and not on its length. The second set of values has scattering in proportion to the density of states, which in doped crystals missed measurements by more, nearly always falling short, and sometimes had the wrong sign.", "Doping only moves the Fermi level in the static crystal's bands, which is crude at 10²¹ per cm³. Phonon drag and polarons are left out, and whether the crystal can be so doped or so heated isn't calculated.", "The remaining notes are on the crystal's structure and ground state.", "r²SCAN+rVV10 puts Cu's and Ag's filled d levels too high, so such a compound's gap is typically 0.6 to 1.1 eV too narrow, and can close.", "With spin–orbit coupling a gap in r²SCAN+rVV10 is usually too narrow, so it needn't be nearer the real one than the gap without."], "caution": "Some of these results are doubtful; see the notes after them.", "values": {"net_doping_per_cm3": [1e+18, 1e+19, 1e+20, 1e+21], "seebeck_coefficient_microvolt_per_K": {"300 K": [457, 266, 106, 36], "600 K": [563, 366, 185, 71], "900 K": [630, 432, 244, 103]}, "seebeck_coefficient_with_scattering_by_density_of_states_microvolt_per_K": {"300 K": [368, 190, 61, 6], "600 K": [484, 290, 119, 16], "900 K": [546, 350, 165, 31]}, "seebeck_coefficient_by_axis_microvolt_per_K": {"a": {"300 K": [461, 268, 106, 36], "600 K": [564, 367, 186, 72], "900 K": [630, 433, 244, 103]}, "c": {"300 K": [449, 261, 107, 35], "600 K": [561, 365, 185, 70], "900 K": [628, 431, 243, 103]}}, "conductivity_over_relaxation_time_1e18_per_ohm_m_s": {"300 K": [0.055, 0.54, 5.1, 39], "600 K": [0.05, 0.5, 4.8, 38], "900 K": [0.046, 0.45, 4.4, 36]}, "conductivity_over_relaxation_time_by_axis_1e18_per_ohm_m_s": {"a": {"300 K": [0.053, 0.53, 5.0, 38], "600 K": [0.049, 0.49, 4.7, 37], "900 K": [0.045, 0.45, 4.3, 35]}, "c": {"300 K": [0.059, 0.57, 5.3, 40], "600 K": [0.052, 0.52, 4.9, 38], "900 K": [0.047, 0.47, 4.5, 37]}}, "undoped_seebeck_coefficient_microvolt_per_K": {"900 K": -517}, "undoped_seebeck_coefficient_with_scattering_by_density_of_states_microvolt_per_K": {"900 K": -887}, "undoped_seebeck_coefficient_by_axis_microvolt_per_K": {"a": {"900 K": -538}, "c": {"900 K": -471}}, "undoped_conductivity_over_relaxation_time_1e18_per_ohm_m_s": {"900 K": 0.00017}, "undoped_conductivity_over_relaxation_time_by_axis_1e18_per_ohm_m_s": {"a": {"900 K": 0.00017}, "c": {"900 K": 0.00016}}, "undoped_carriers_of_each_sign_per_cm3": {"900 K": 860000000000000.0}, "fermi_level_below_the_valence_band_top_eV": {"300 K": [-0.06, 0.0, 0.1, 0.35], "600 K": [-0.2, -0.07, 0.07, 0.34], "900 K": [-0.35, -0.17, 0.02, 0.32]}, "conductivity_mass_in_electron_masses": {"300 K": [0.52, 0.52, 0.55, 0.73], "600 K": [0.56, 0.57, 0.59, 0.75], "900 K": [0.62, 0.62, 0.64, 0.79]}, "seebeck_mass_in_electron_masses": {"300 K": [0.75, 0.77, 0.84, 1.2], "600 K": [0.86, 0.86, 0.91, 1.2], "900 K": [0.96, 0.96, 1.0, 1.2]}, "highest_power_factor_over_relaxation_time_1e10_W_per_m_K2_s": {"300 K": 5.9, "600 K": 19, "900 K": 38}, "doping_at_that_power_factor_per_cm3": {"300 K": 8e+19, "600 K": 6e+20, "900 K": 8e+20}, "seebeck_coefficient_at_that_power_factor_microvolt_per_K": {"300 K": 122, "600 K": 87, "900 K": 112}, "with_a_coefficient_of_at_least_100_microvolt_per_K": {"highest_power_factor_over_relaxation_time_1e10_W_per_m_K2_s": {"600 K": 19}, "doping_at_that_power_factor_per_cm3": {"600 K": 4e+20}, "seebeck_coefficient_at_that_power_factor_microvolt_per_K": {"600 K": 101}}, "gap_of_these_bands_eV": 1.62}, "structure": {"cell": {"a": 6.12, "c": 12.072}, "sites": [["Cu", "2a", 0, 0, 0], ["Au", "2c", 0, 0.5, 0.25], ["Al", "2b", 0, 0, 0.5], ["Al", "2d", 0, 0.5, 0.75], ["Te", "8g", 0.2388, 0.2521, 0.88]], "relaxed_in": "r²SCAN+rVV10", "starting_structure": "a calculated one from the Open Quantum Materials Database"}, "ground_state": {"method": "r²SCAN+rVV10", "program": "dft", "energy_above_hull_meV_per_atom": 24, "magnetic_order": "none"}, "notes_on_the_results": {"notes": ["The bands are r²SCAN's, corrected by a fit to HSE06's own levels at 39 k-points. Near the edges the fit misses a point that is left out of it by about 3 meV, on average.", "The bands have a gap of 1.62 eV, against a gap of 1.16 eV in r²SCAN with spin–orbit coupling.", "Within 0.3 eV of their top, the valence bands have maxima at Γ (one valley) and at Γ (one valley, 0.03 eV lower).", "The undoped values hang on the gap, and the coefficient above all on the assumption that electrons and holes have the same relaxation time. At 900 K they hold only for a perfect crystal, since a real one's defects can outnumber so few carriers. At 900 K the coefficient can be tens of μV/K off, since the sums count no state over 18 kT from the Fermi level. At 300 and 600 K the gap is too wide for the sums to give them.", "The highest power factor is sought among the dopings of 10¹⁷ to 10²¹ per cm³ that give the coefficient the carriers' own sign, and leave the Fermi level within 0.5 eV of the gap. At 600 K its coefficient is under 100 μV/K in size, so the carriers' own conduction of heat would leave a poor thermoelectric."]}, "run_times": {"this_property": ["r²SCAN single point, 2 runs (8 atoms): 12 s (4×4×4 k-mesh) and 18 s (200 k-points) on 4 vCPUs (AMD EPYC).", "r²SCAN single point with band energies, 2 runs (8 atoms, 4×4×4 k-mesh): 18 s (bands at 28 k-points) and 24 s (bands at 62 k-points) on 4 vCPUs (AMD EPYC).", "r²SCAN+SOC single point with band energies, 5 runs (8 atoms, 4×4×4 k-mesh): from 10 s (bands at 34 k-points) to 38 s (bands at 109 k-points) on 16 vCPUs (AMD EPYC), summing to 1.7 min.", "r²SCAN+SOC single point with band energies (8 atoms, 4×4×4 k-mesh, bands at 4 k-points): 23 s on 4 vCPUs (AMD EPYC).", "Gaussian-process model of a hybrid's correction to the bands, 3 runs: 1 s each on 4 vCPUs (Intel Xeon), summing to 3 s.", "HSE06+SOC single point with band energies, 2 runs (8 atoms, 16 k-points, light settings): 2.1 min (bands at 15 k-points) and 2.3 min (bands at 19 k-points) on 16 vCPUs (AMD EPYC).", "BoltzTraP2, band interpolation and Boltzmann transport (8 atoms, 16 bands, 184 irreducible k-points): 13 s on 4 vCPUs (Intel Xeon).", "BoltzTraP2, band interpolation and search for valleys (8 atoms, 16 bands, 184 irreducible k-points): 11 s on 4 vCPUs (Intel Xeon).", "Together these used 1.8 vCPU-hours."]}}